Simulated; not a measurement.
{"formula": "Bi6Ti3TeO18", "space_group": "P1", "property": "point defect", "of": {"defect": "Ti vacancy", "site": ["Ti", "1a", 0.3586, 0.0377, 0.7761]}, "method": {"name": "HSE06 supercell at one k-point, with the atoms held where r²SCAN left them after a search in PBEsol, and corrected for its size", "program": "VASP 6.6.1, with our DFT code for the band gap and the permittivities, and pydefect 0.10.1 for the correction"}, "notes": ["At a charge of −2 or above, the vacancy's holes can bond the anions around it in many ways. So further starting structures brought those anions together, or moved one towards the empty site. The most promising new structures, if any, were also relaxed in r²SCAN, and count where it finds them clearly lower. A still lower one isn't ruled out.", "Each charge's spin was chosen at a k-point that splits degenerate levels, and in PBEsol unless another came close there, so a higher one may be the true one. Only the nearest neighbours are listed, so longer bonds may be left out."], "caution": "Some of these results are doubtful; see the notes after them.", "values": {"host_band_gap_eV": 3.75, "stable_charges": null, "transition_levels": [{"charges": "+4/+3", "above_valence_band_eV": null, "below_conduction_band_eV": null}, {"charges": "+3/+1", "above_valence_band_eV": null, "below_conduction_band_eV": null}, {"charges": "+1/0", "above_valence_band_eV": 0.79, "below_conduction_band_eV": 2.96}, {"charges": "0/-1", "above_valence_band_eV": 1.5, "below_conduction_band_eV": 2.24}, {"charges": "-1/-2", "above_valence_band_eV": 1.55, "below_conduction_band_eV": 2.19}, {"charges": "-2/-4", "above_valence_band_eV": 1.56, "below_conduction_band_eV": 2.18}]}, "structure": {"cell": {"a": 5.355, "b": 5.39, "c": 13.001, "alpha": 90.06, "beta": 101.88, "gamma": 90.17}, "sites": [["Bi", "1a", 0, 0, 0], ["Bi", "1a", 0.069, 0.4882, 0.2043], ["Bi", "1a", 0.2771, 0.4822, 0.6084], ["Bi", "1a", 0.4698, 0.5054, 0.0008], ["Bi", "1a", 0.6044, -0.0001, 0.2019], ["Bi", "1a", 0.7654, 0.0079, 0.6141], ["Ti", "1a", 0.1909, 0.0474, 0.4177], ["Ti", "1a", 0.3586, 0.0377, 0.7761], ["Ti", "1a", 0.8703, 0.5439, 0.7802], ["Te", "1a", 0.6909, 0.5577, 0.4242], ["O", "1a", 0.0495, 0.0741, 0.2794], ["O", "1a", 0.0679, 0.281, 0.7287], ["O", "1a", 0.1135, 0.7778, 0.7322], ["O", "1a", 0.2752, 0.2644, 0.098], ["O", "1a", 0.287, 0.7645, 0.0971], ["O", "1a", 0.3372, 0.0809, 0.5824], ["O", "1a", 0.3895, 0.3635, 0.4119], ["O", "1a", 0.3886, 0.0427, 0.9122], ["O", "1a", 0.4837, 0.8557, 0.4077], ["O", "1a", 0.5686, 0.3401, 0.7514], ["O", "1a", 0.6441, 0.84, 0.7543], ["O", "1a", 0.6802, 0.5479, 0.2782], ["O", "1a", 0.6973, 0.5858, 0.5755], ["O", "1a", 0.7744, 0.2676, 0.0978], ["O", "1a", 0.7858, 0.7655, 0.0991], ["O", "1a", 0.9228, 0.287, 0.4628], ["O", "1a", 0.9734, 0.5407, 0.9157], ["O", "1a", 0.9861, 0.7785, 0.452]], "relaxed_in": "r²SCAN", "starting_structure": "a guess, made by putting other elements into another crystal's structure, and relaxing or resizing it with learned potentials"}, "ground_state": {"method": "r²SCAN", "program": "our DFT code", "energy_above_hull_meV_per_atom": 0, "magnetic_order": "none"}, "notes_on_the_results": {"notes": ["Charges from +4 to −4 were calculated, in a supercell of 112 atoms whose images lie 10.8 Å apart. There, at one mean-value k-point, away from Γ, VASP relaxed 62 defect structures with PBEsol, and then, with r²SCAN, the best at each charge that the defect held. A relaxation stops, often at its first step in the second functional, once it is predicted to gain under 4 meV more in the first or 8 meV in the second, and that gain is counted. One that runs out of steps may have up to 50 meV left. The size correction (after Kumagai and Oba) uses a static permittivity of 50 to 73 by axis. Of three sites it is on the one that is lowest at a charge of −4, by 0.14 and 0.19 eV in PBEsol. Its other charges were started only there, and on another site its levels may differ.", "VASP then ran HSE06 on nine of the defect's structures and on the perfect cell, with the atoms held. Those are the states that were stable in r²SCAN or might become so, and the hybrid hasn't tested any other charge. The valence-band top is the perfect cell's highest level, moved by r²SCAN's step from its k-point to the true top, and the gap of 3.7 eV is HSE06's by our DFT code. These values leave out spin–orbit coupling, which narrows the ground state's gap by 0.03 eV.", "The study in r²SCAN has these doubts. At a charge of +3, but for the move of the valence-band top to HSE06's, holes are bound hardly more deeply than in the perfect crystal, if at all, and may lie on the host. So that charge isn't counted. The closed shell at a charge of +2 came out unstable beside a stable open one, from whose structure it wasn't started. So a lower form or spin of it may have been missed, and its energy and levels aren't settled. With the Fermi level at the valence-band top, Te on Ti's site and a distant vacancy of Te together may cost less, so there this vacancy may turn into such a pair. Whether a charge more positive than +2 is stable isn't known, since that turns on an energy that this method can't give. The hybrid ran only on its structures, so a level beside a charge of +3 and +2 isn't settled here either.", "A hybrid can put a charge's structures and spins in another order than r²SCAN does, and tends to favour bonds between anions. So any other one that r²SCAN had relaxed was to be repeated too, if by r²SCAN's differences of energy it would come within 0.2 eV of being stable in HSE06, or within 0.8 eV where it has more such bonds than r²SCAN's choice. That added three runs, at a charge of +3, +1 and 0. For the charge of +3, a state with one more such bond lies 0.31 eV below the first one that HSE06 ran, and takes its place. r²SCAN had put it 0.28 eV above its own choice.", "As the Fermi level rises through the gap, the defect's charge seems to go from +4 to +3, then +1, then 0, then −1, then −2, then −4. (+4/+3) isn't settled, and came out 0.59 eV above the valence-band top and 3.16 eV below the conduction-band bottom. (+3/+1) isn't settled, and came out 0.74 eV above the valence-band top and 3.01 eV below the conduction-band bottom. It takes more than one electron at once (negative U), and there the charge +2 lies 1.02 eV higher. (+1/0) lies 0.79 eV above the valence-band top and 2.96 eV below the conduction-band bottom. (0/−1) lies 1.50 eV above the valence-band top and 2.24 eV below the conduction-band bottom. (−1/−2) lies 1.55 eV above the valence-band top and 2.19 eV below the conduction-band bottom. (−2/−4) lies 1.56 eV above the valence-band top and 2.18 eV below the conduction-band bottom. It takes more than one electron at once (negative U), and there the charge −3 lies 0.22 eV higher.", "Counting from the valence-band top, the study from r²SCAN's energies, in the same gap, has (+4/+3) at 0.66 eV; (+3/+1) at 0.69 eV; (+1/0) at 0.87 eV; (0/−1) at 1.43 eV; (−1/−2) at 1.49 eV; (−2/−4) at 1.49 eV. Not all of that study's levels are settled.", "At a charge of −4, its 5 nearest O (at first 1.74 to 2.04 Å away) move by 0.1 to 0.4 Å outwards. At a charge of −2, one O atom nearby moves 2.4 Å, and then has 1 O at 1.45 Å. At a charge of −1, with one unpaired electron and 92% of the atoms' spin on two O, one O atom nearby moves 1.1 Å, and then has 1 O at 1.34 Å, while one other O atom moves 0.6 Å. At a charge of 0, with two unpaired electrons and 94% of the atoms' spin on two O, one O atom nearby moves 1.0 Å towards the site, and then has 1 O at 1.23 Å, while one other O atom moves 0.6 Å. At a charge of +1, with one unpaired electron and 75% of the atoms' spin on two O, one O atom nearby moves 1.7 Å, into the empty site, and then has 2 O at 1.35 to 1.39 Å. At a charge of +3, with one unpaired electron and 90% of the atoms' spin on two O, one O atom nearby moves 2.0 Å, into the empty site, and then has 2 O at 1.45 Å, while one other O atom moves 1.9 Å, and 5 atoms have between them formed 3 O–O bonds of 1.34 to 1.46 Å. At a charge of +4, one O atom nearby moves 1.9 Å, into the empty site, and then has 1 O at 1.31 Å, while one other O atom moves 1.8 Å, and 5 atoms have between them formed 3 O–O bonds of 1.31 to 1.39 Å.", "At a charge of +1, HSE06 leaves a force of 1.9 eV/Å, net of any in the perfect cell, on an atom, so that state might gain up to some tenths of an eV by relaxing.", "The charge −1 is stable by only 0.03 eV, which is within this method's error, so it may not be stable at all. In such a compound of Bi and Ti, HSE06's gap may be too wide as well as too narrow, and the levels' depths err with it.", "Separate calculations, on this crystal or similar ones, suggest that, at a charge of −2, the vacancy may have a lower structure than this search found, in which an atom of another element has left its own site for the empty one. So a level may be off by some tenths of an eV. The values and notes are for the structures that were found, which may persist behind a barrier that wasn't calculated.", "The remaining notes are on the crystal's structure and ground state.", "Without spin–orbit coupling, a wide gap in r²SCAN of an oxide of Bi is typically within about 10% of the measured edge of absorption."], "on_the_method": {"known_error": "This sort of defect wasn't checked systematically, but donors' levels deeper than 0.1 eV were 0.3 eV from measured ones on average, and anion vacancies' 0.5 eV."}}, "run_times": {"this_property": ["Our DFT code, r²SCAN single point (28 atoms, 30 k-points): 14 s on 16 vCPUs (AMD EPYC).", "Our DFT code, HSE06 single point with band energies (28 atoms, 30 k-points, bands at 5 k-points): 8.2 min on 16 vCPUs (AMD EPYC).", "Our DFT code, r²SCAN single point with band energies (28 atoms, 60 k-points, bands at 4 k-points): 24 s on 16 vCPUs (AMD EPYC).", "Our DFT code, r²SCAN DFPT Γ-point phonons, permittivity and Born charges with their ground state (28 atoms, 40 k-points, further k-points of its own for the field's response): 3.9 min on 16 vCPUs (AMD EPYC).", "Our DFT code, r²SCAN DFPT Γ-point phonons with their ground state (28 atoms, 168 k-points): 23 min on 16 vCPUs (AMD EPYC).", "pydefect, finite-size charge corrections, 69 runs: 2 to 4 s each on 4 vCPUs, summing to 2.7 min.", "Its runs, timed or not, include those on the perfect crystal, and the semilocal search for the defect's structures."]}}